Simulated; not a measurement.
{"formula": "Sc2InSn", "space_group": "P4/mmm", "property": "Bader charges", "method": {"name": "r²SCAN, with Bader's analysis of the density", "program": "our DFT code", "known_error": "In our tests on over 100 crystals, our DFT code's and VASP's mean charges of an element differed by 0.01 e in the median, and by about 0.3 e at most, in perchlorates, where our DFT code's match a calculation with all the electrons."}, "notes": ["A Bader charge is not an oxidation state: in a salt it's usually smaller, and in an alloy it also counts how the atoms share the space.", "Our own script averages the atoms' charges, and gives any maximum of the density on a bond between two like atoms of a non-metal or metalloid to those atoms.", "Electrons between the atoms, as in an electride, count as an atom's unless the density has a maximum there.", "The values leave out spin–orbit coupling.", "The remaining notes are on the crystal's structure and ground state.", "r²SCAN can give a metal moments that are too large, or that the real one lacks, and can choose the wrong order."], "caution": "The crystal's structure or ground state is in some doubt; see the notes after the results.", "structure": {"cell": {"a": 4.527, "c": 4.368}, "sites": [["Sc", "2e", 0, 0.5, 0.5], ["In", "1a", 0, 0, 0], ["Sn", "1c", 0.5, 0.5, 0]], "relaxed_in": "r²SCAN", "starting_structure": "a calculated one from the Alexandria database"}, "values": {"mean_charges_e": {"Sc": 1.22, "In": -1.06, "Sn": -1.39}, "mean_basin_volumes_Å3": {"Sc": 13.9, "In": 29.2, "Sn": 32.5}}, "ground_state": {"method": "r²SCAN", "program": "our DFT code", "energy_above_hull_meV_per_atom": 61, "magnetic_order": "antiferromagnetic", "kind_of_order_is_decided_in_this_method": false}, "notes_on_the_results": {"notes": ["The remaining notes are on the crystal's structure and ground state.", "The magnetic order is undecided, since the lowest states are too close to rank with confidence."]}, "run_times": {"this_property": ["Our DFT code, r²SCAN single point with Bader charges (8 atoms, 1,210 k-points, spin-polarised): 20 s on 16 vCPUs (AMD EPYC)."]}}